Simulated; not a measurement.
{"fragment": "CH3CH", "formula": "C2H4", "face": "β-Mo₂N(001)", "about": "Part of a network of reactions for the thermal atomic layer deposition of Mo2N on itself. The slab was cut from the crystal at rev-vdW-DF2's lattice (a = 4.244, c = 7.987 Å), and is 10.3 Å thick, with its lowest 67% of atoms held and Mo and N outermost. In rev-vdW-DF2 it had the lowest surface energy of 12 endings with the film's own formula, of 8 low-index faces that aren't polar, each in its smallest cell. In rev-vdW-DF2's tests of this slab with Cl, CO and an adatom, a finer k-mesh than the energies' moved an energy of adsorption by up to 0.03 eV (1.3%), a wider cell (where the site was the same) by 0.01 eV (0.4%), and more held layers by 0.01 eV (0.6%), where the percentages are of those energies' mean size. In rev-vdW-DF2 3.5% of the bulk crystal's phonon modes are imaginary, down to 125i cm⁻¹, so it may distort, though this slab didn't. By that functional's static energies this ending would take up more N wherever the film is stable, so a lone fragment here binds to a face that would probably be partly covered. Vibrations are taken on a rigid slab, so by the reduced mass the stretch of a bond to one of its N, other than H's, can be a quarter or more too low. The film is taken to be this form of the crystal, though it may grow in another, or be amorphous.", "method": "Plane-wave PAW DFT. rev-vdW-DF2 made the structures and vibrations, from starts that learned potentials proposed, and r²SCAN+rVV10, optB88-vdW and RPBE are single points on those structures. optB88-vdW is close kin to rev-vdW-DF2, so their agreement shows little, and RPBE has no dispersion, so it binds large fragments too weakly. A star marks what is adsorbed. Each fragment is alone in its cell on a clean face, where a film that grows is crowded and rough. Energies are electronic, with no zero-point energy unless they say so. The slab is Mo72N36, with its lowest 72 atoms held, in a cell of 1.08 nm² by 27.5 Å, with a dipole correction. Its k-mesh is 2×2 shifted for structures and 3×3 shifted for energies, which are extrapolated from a Gaussian smearing of 0.2 eV. Each energy had a search for lower electronic states. rev-vdW-DF2's also tested for a magnet, and the other methods have spin only where it found one. Free molecules and solids were relaxed in rev-vdW-DF2 too, in cells and meshes of their own, and each method has one cutoff for them and the slab. Atoms count as bonded within 1.22 times the sum of their covalent radii plus 0.1 Å, and hollows of different stacking aren't told apart. Wavenumbers are with the slab held still, so by the reduced mass the stretch of a bond to one of its atoms is too low, by up to about half where that atom is much the lighter.", "search": "The learned potential PET-MAD relaxed 40 starts, which were made by docking it at random sites. It then tried 16 changes to the lowest. Another learned potential relaxed 96 more starts. DFT relaxed 5 of the proposed structures.", "known_errors": ["Against 9 binding energies of H, O and small molecules on Ru, Rh and Ir, derived from measurements, the mean absolute error was 0.33 eV (29% of the mean size) in rev-vdW-DF2, 0.49 (43%) in r²SCAN+rVV10, 0.33 (29%) in optB88-vdW and 0.29 (25%) in RPBE. In rev-vdW-DF2, all of them were too strong. RPBE's error is mostly that of NH₃ and two alkanes, which it binds too weakly or not at all. In rev-vdW-DF2, 7 differences between them of over 0.2 eV (0.61 on average) were 25% off, and 100% had the right sign. So rev-vdW-DF2 missed our pass mark (0.2 eV and 25%, with differences under 50% off and 85% right in sign). Trends between faces are barely tested. No measured case had a halogen, a precursor or a large ligand, or was on Mo or a compound.", "A random 75 early fragments were searched again, about three times as hard and from another seed. In rev-vdW-DF2 that found a state over 0.1 eV lower (3% of a mean formation energy) in 6 of them, by at most 0.8 eV. The larger ones among them had had about 50 to 65 starts on PET-MAD, where later ones have 112."], "formation_energy_eV": {"reaction": "2 CH4(g) → CH3CH* + 2 H2(g)", "rev-vdW-DF2": 1.08, "r²SCAN+rVV10": 1.2, "optB88-vdW": 1.16, "RPBE": 2.04, "range": "0.96 eV, 70% of their mean size (0.12 eV without RPBE)", "signs": "agree"}, "in_rev-vdW-DF2": {"bonded": "C to 4 Mo; H to 1 Mo (×2)", "bonds_to_the_slab_Å": {"C1–Mo(s)": [2.27, 2.29, 2.3, 2.46], "H2–Mo(s)": [1.94], "H4–Mo(s)": [2.17]}, "own_bonds_Å": {"C1–H2": 1.23, "C1–C3": 1.53, "C3–H4": 1.14, "C3–H5": 1.1, "C3–H6": 1.1}, "bader_charge_e": -0.79, "bader_charges_e": {"C1": -0.71, "H2": -0.08, "C3": 0.01, "H4": -0.06, "H5": 0.02, "H6": 0.02}, "work_function_eV": {"clean": 4.15, "with_it": 3.84}, "d_band_centre_of_the_bonded_atoms_when_clean_eV": -0.3, "largest_move_of_a_slab_atom_Å": 0.16, "wavenumbers_cm-1": "147 150 278 284 336 349 706 956 968 981 1335 1362 1385 1473 1771 2569 2912 2963", "poses_and_their_eV_above_it_on_the_structures_mesh": [["C to 4 Mo; H to 1 Mo (×2)", 0.0], ["C to 3 Mo; C to 1 Mo; H to 1 Mo", 0.13], ["C to 2 Mo; C to 1 Mo; H to 1 Mo", 0.17], ["C to 2 Mo; H to 1 Mo", 0.2], ["C to 3 Mo", 0.24]], "structure_Å": "C1 0.00 0.00 0.94; H2 0.78 0.78 1.47; C3 -0.66 -0.66 2.15; H4 -1.45 -1.43 1.87; H5 -1.22 0.05 2.78; H6 0.04 -1.22 2.78; Mo(s) 1.36 1.35 -0.29; Mo(s) -1.51 -1.50 -0.29; Mo(s) 1.33 -1.45 -0.25; Mo(s) -1.44 1.33 -0.25"}, "run_times": ["a search for a fragment's poses with the learned potential PET-MAD (114 atoms): 183 s on 16 vCPUs (AMD EPYC).", "relaxations with a learned potential, and not DFT (114 atoms): 12 s on one shared H100.", "rev-vdW-DF2 relaxation of a slab, 6 runs (108 to 114 atoms): 56 to 464 s each on 16 vCPUs (AMD EPYC, Intel Xeon).", "rev-vdW-DF2 single point on a slab, with a search for lower electronic states, 3 runs (108 to 114 atoms): 31 to 1,487 s each on 16 vCPUs (AMD EPYC, Intel Xeon).", "r²SCAN+rVV10 single point on a slab, with a search for lower electronic states, 2 runs (108 to 114 atoms): 227 to 282 s each on 16 vCPUs (AMD EPYC, Intel Xeon).", "optB88-vdW single point on a slab, with a search for lower electronic states, 2 runs (108 to 114 atoms): 78 to 95 s each on 16 vCPUs (AMD EPYC, Intel Xeon).", "RPBE single point on a slab, with a search for lower electronic states, 2 runs (108 to 114 atoms): 72 to 122 s each on 16 vCPUs (AMD EPYC, Intel Xeon).", "rev-vdW-DF2 force constants of an adsorbate by finite differences in the DFT code (114 atoms): 841 s on 16 vCPUs (AMD EPYC)."]}